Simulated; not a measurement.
{"material": "Lu on GaAs(001)", "family": "semiconductors under one contact", "design": {"semiconductor": "GaAs", "face": "(001)", "contact": "Lu"}, "name": "Lu on GaAs(001)", "semiconductor": "GaAs", "semiconductor_face": "(001)", "contact": "Lu", "contact_structure": "hcp", "contact_space_group": "P6_3/mmc", "spin": "none, so any magnetic order is left out", "terminating_element": null, "segregated_element": null, "method": "Periodic cells of alternating semiconductor and contact, each with two interfaces and its own orientation of the contact, which takes the strain. The learned potential PET-MAD chose each cell's endings and arrangement. Our DFT code then relaxed all but the semiconductor's middle in r²SCAN (PAW, 480 eV). A barrier joins r²SCAN's Fermi level to the bulk's HSE06 band edges through the electrostatic potential in that middle, with spin–orbit coupling in the valence edge. It and the interface energy are means of the cell's two interfaces. The interface energy is against the bulk semiconductor and the strained contact, whose strain energy is the learned potential's, at the chemical potentials given, and against the pure element for any added atoms. A relaxation has settled once its forces are under 0.12 eV/Å and the next step promises under 0.03 eV, or once they are under 0.35 eV/Å and two steps have gained under 0.03 eV.", "check_against_measurements": {"summary": "The calculated electron barriers were compared with 84 published values, for cleanly laid metals and a few silicides on 16 semiconductors, and their difference between two semiconductors under one contact was 0.42 eV off (root mean square), or 0.38 eV without two partly finished cases. Diamond, SiC, GaN and ZnO were then set aside, as their barriers had been 0.6 to 1.2 eV off in separate checks of changing the contact, and on the other eleven it was 0.30 eV off, against 0.58 eV for predicting none, with barriers that were 0.16 eV too low on average, and nearly 0.4 eV on ZnS, ZnTe and CdTe. The difference between two contacts on one III–V crystal was worse than predicting none, and so was that between two nitrides or other such compounds on Si or Ge. On Ge, counting a later comparison, six of the seven contacts that were calculated under 0.35 eV measure 0.49 to 0.60. The ordered alloys, InAs, GaSb, AlSb, AlP, BP, BAs, BeTe, CdSe, the polar faces of CdS, compound contacts on any of these but Si and Ge, hole barriers, interface energies and the effect of changing the face are unchecked.", "properties": {"electron barrier": {"bar": "missed, with an error in a change of 0.42 eV, against a bar of 0.40 and 1.50 for predicting no change, once two partly finished cases are counted", "least_change_taken_as_resolved": "0.45 eV"}}, "failed": {"a barrier's change between two contacts on one III–V crystal": "an error in a change of 0.22 eV, against a bar of 0.40 and 0.17 for predicting no change", "a barrier's change between two nitrides or other such compounds on Si or Ge": "an error in a change of 0.36 eV, against a bar of 0.40 and 0.26 for predicting no change"}}, "known_limit": "Where our DFT code holds a lanthanide's 4f shell in the core, it uses pslibrary's PAW files with an added f projector. That projector was set by agreement with VASP, so a repeat in VASP isn't wholly independent.", "notes": ["arsenic's chemical potential is against its layers as r²SCAN relaxed them, which lie much further apart than in grey arsenic", "the 4f electrons of Lu are held in the core, as for a trivalent atom", "every interface is clean and at 0 K; the search lets the outer 3 to 4 Å of each crystal mix, which for a reactive metal can take up most or all of the contact, as that may be only 11 Å thick", "the search is short and can miss the lowest arrangement, and the barriers have no image lowering or band bending", "the k-mesh is shifted to leave out the zone's centre, so states at a band's very edge aren't sampled; a negative barrier means that the Fermi level lies in the band, and its size is rough", "VASP supplied the band edges' small steps from the k-mesh to the true extrema, and the spin–orbit shift"], "caution": "Some of these results are doubtful; see the notes after them.", "electron_barrier_eV": 0.12, "hole_barrier_eV": 1.11, "hse06_band_gap_eV": 1.23, "interface_energy_J_per_m2": -3.01, "values_are": "means over the cells", "cells_without_a_result": 0, "barrier_standard_error_eV": 0.18, "barrier_standard_error_is": "from the difference between a cell's two interfaces", "chemical_potentials_against_the_elements_eV": {"Ga": -0.45, "As": -0.45, "Lu": 0.0}, "cells": [{"contact_face": "(10-10)", "contact_strains_percent": [1.9, -1.7], "area_angstrom2": 96.5, "formula": "As56Ga48Lu48", "electron_barrier_eV": -0.05, "hole_barrier_eV": 1.28, "interface_energy_J_per_m2": -3.07, "rough_electron_barriers_at_the_semiconductors_upper_and_lower_faces_from_the_field_in_its_middle_eV": [0.01, -0.11], "depth_of_the_deepest_atom_whose_bonding_differs_from_the_bulks_angstrom": 4.3, "k_mesh": [4, 4, 1], "largest_force_eV_per_angstrom": 0.136, "relaxation_settled": false, "thickest_mixed_layer_angstrom": 6.0, "contact_atoms": 48, "contact_atoms_over_3.6_angstrom_from_the_semiconductors": 6, "structure_from_the_learned_potential": {"lattice_angstrom": [[4.01, 8.019, 0.0], [-8.019, 8.019, 0.0], [1.439, -3.293, 37.155]], "species": ["As", "As", "As", "As", "Lu", "Lu", "Lu", "Ga", "Lu", "Lu", "Lu", "Ga", "Ga", "As", "Lu", "As", "Lu", "Lu", "Ga", "As", "Ga", "Ga", "Lu", "Lu", "Lu", "Lu", "Lu", "As", "As", "As", "As", "As", "As", "Ga", "Ga", "Ga", "Ga", "Ga", "Ga", "As", "As", "As", "As", "As", "As", "Ga", "Ga", "Ga", "Ga", "Ga", "Ga", "As", "As", "As", "As", "As", "As", "Ga", "Ga", "Ga", "Ga", "Ga", "Ga", "As", "As", "As", "As", "As", "As", "Ga", "Ga", "Ga", "Ga", "Ga", "Ga", "As", "As", "As", "As", "As", "As", "Ga", "Ga", "Ga", "Ga", "Ga", "Ga", "As", "As", "As", "As", "As", "As", "Ga", "Ga", "Ga", "Ga", "Ga", "Ga", "As", "As", "As", "As", "As", "As", "Lu", "Ga", "Ga", "Lu", "Ga", "Ga", "Lu", "Ga", "Lu", "Lu", "Lu", "As", "As", "Ga", "As", "As", "Lu", "Lu", "Lu", "Lu", "As", "Lu", "As", "Lu", "As", "Lu", "Lu", "Lu", "Lu", "Lu", "Lu", "Lu", "Lu", "Lu", "Lu", "Lu", "Lu", "Lu", "Lu", "Lu", "Lu", "Lu", "Lu", "Lu", "Lu", "Lu", "Lu"], "cartesian_positions_angstrom": [[1.113, 7.446, -15.106], [-2.27, 9.891, -14.677], [-3.829, 12.847, -14.624], [-5.742, 7.763, -14.586], [-1.237, 6.042, -14.584], [-0.739, 12.751, -14.572], [-5.052, 10.382, -14.243], [0.207, 3.42, -14.354], [-0.392, 0.377, -14.116], [-0.136, 9.144, -13.119], [1.654, 5.412, -12.74], [-3.288, 6.423, -12.582], [0.639, 2.314, -12.143], [-0.187, 11.718, -11.918], [-2.837, 12.087, -11.918], [-4.109, 14.653, -11.771], [-1.551, 3.913, -11.859], [-5.689, 7.93, -11.724], [-0.75, 6.704, -11.654], [-5.018, 10.627, -11.548], [2.033, 8.472, -11.35], [-2.534, 8.605, -11.274], [-0.159, 9.912, -9.707], [-3.781, 5.902, -9.749], [0.144, 2.031, -9.356], [-3.98, 9.981, -9.131], [-4.074, 14.092, -9.14], [-2.06, 12.028, -8.812], [-1.964, 3.922, -8.855], [-5.899, 7.92, -8.765], [2.007, 8.059, -8.715], [2.009, 4.065, -8.597], [-2.004, 7.872, -8.642], [-0.017, 4.143, -7.16], [-3.961, 3.934, -7.224], [0.01, 7.976, -7.14], [-3.947, 7.913, -7.041], [-4.086, 12.018, -6.99], [-0.015, 0.104, -7.05], [0.009, 2.107, -5.702], [-0.009, 6.039, -5.68], [-0.008, 10.008, -5.734], [-4.011, 5.91, -5.711], [-4.006, 9.976, -5.675], [-3.998, 14.074, -5.688], [-6.015, 6.015, -4.253], [-6.015, 10.024, -4.253], [2.005, 6.015, -4.253], [-2.005, 2.005, -4.253], [-2.005, 6.015, -4.253], [-2.005, 10.024, -4.253], [-6.015, 8.019, -2.835], [2.005, 4.01, -2.835], [2.005, 8.019, -2.835], [-2.005, 4.01, -2.835], [-2.005, 8.019, -2.835], [-2.005, 12.029, -2.835], [-4.01, 4.01, -1.418], [-4.01, 8.019, -1.418], [-4.01, 12.029, -1.418], [0.0, 0.0, -1.418], [0.0, 4.01, -1.418], [0.0, 8.019, -1.418], [-4.01, 6.015, 0.0], [-4.01, 10.024, 0.0], [-4.01, 14.034, 0.0], [0.0, 2.005, 0.0], [0.0, 6.015, 0.0], [0.0, 10.024, 0.0], [-2.005, 2.005, 1.418], [-2.005, 6.015, 1.418], [-2.005, 10.024, 1.418], [-6.015, 6.015, 1.418], [-6.015, 10.024, 1.418], [2.005, 6.015, 1.418], [-2.005, 4.01, 2.835], [-2.005, 8.019, 2.835], [-2.005, 12.029, 2.835], [-6.015, 8.019, 2.835], [2.005, 4.01, 2.835], [2.005, 8.019, 2.835], [0.0, 0.0, 4.253], [0.0, 4.01, 4.253], [0.0, 8.019, 4.253], [-4.01, 4.01, 4.253], [-4.01, 8.019, 4.253], [-4.01, 12.029, 4.253], [-0.001, 1.992, 5.711], [0.053, 6.004, 5.696], [0.067, 10.008, 5.665], [-4.035, 6.028, 5.646], [-4.058, 10.036, 5.713], [-4.019, 14.044, 5.731], [-1.942, 10.046, 6.967], [-2.011, 6.073, 6.963], [-5.983, 6.059, 7.102], [2.026, 9.902, 7.152], [2.007, 5.948, 7.196], [-6.098, 10.04, 7.201], [-2.038, 4.032, 8.347], [-2.05, 12.08, 8.58], [-2.13, 8.02, 8.48], [1.886, 7.881, 8.774], [-5.911, 7.986, 8.775], [-5.917, 12.053, 8.872], [-3.892, 10.026, 9.233], [-0.034, 1.169, 9.459], [0.101, 11.201, 9.839], [-3.841, 13.991, 9.892], [-0.353, 8.774, 10.008], [-0.234, 3.576, 9.954], [-2.252, 5.884, 10.452], [-5.101, 5.306, 10.746], [1.708, 7.832, 11.706], [-5.176, 7.766, 11.828], [-6.03, 11.407, 11.856], [0.361, 0.931, 11.899], [-3.605, 10.047, 11.982], [0.179, 11.863, 12.347], [-0.583, 6.066, 12.565], [-4.855, 13.761, 12.584], [-1.192, 8.841, 12.938], [-1.152, 3.133, 12.949], [-2.536, 12.488, 13.179], [-2.704, 5.918, 14.329], [1.455, 8.819, 14.441], [-7.885, 7.843, 14.391], [-5.29, 6.97, 14.605], [1.1, 5.778, 14.59], [1.185, 2.778, 14.618], [-4.09, 9.611, 14.739], [-0.215, 11.15, 15.04], [-1.078, 2.429, 16.42], [-3.532, 7.205, 17.161], [-5.637, 11.899, 16.896], [-0.423, 8.494, 16.664], [-2.496, 13.416, 16.673], [-6.326, 8.696, 17.571], [-0.655, 5.506, 17.685], [-2.93, 10.326, 17.757], [2.596, 7.115, 17.512], [-3.72, 4.061, 17.934], [0.529, 3.082, 19.391], [-1.748, 7.913, 19.988], [-4.094, 12.842, 19.588], [1.394, 9.521, 19.332], [-5.187, 6.38, 19.958], [-4.698, 9.654, 20.768], [1.076, 6.232, 20.524], [-1.403, 11.129, 20.486], [-8.075, 8.035, 20.609], [-2.145, 4.583, 20.833]]}, "structure_relaxed_in_r2scan": {"lattice_angstrom": [[4.01, 8.019, 0.0], [-8.019, 8.019, 0.0], [1.432, -3.318, 37.261]], "species": ["As", "As", "As", "As", "Lu", "Lu", "Lu", "Ga", "Lu", "Lu", "Lu", "Ga", "Ga", "As", "Lu", "As", "Lu", "Lu", "Ga", "As", "Ga", "Ga", "Lu", "Lu", "Lu", "Lu", "Lu", "As", "As", "As", "As", "As", "As", "Ga", "Ga", "Ga", "Ga", "Ga", "Ga", "As", "As", "As", "As", "As", "As", "Ga", "Ga", "Ga", "Ga", "Ga", "Ga", "As", "As", "As", "As", "As", "As", "Ga", "Ga", "Ga", "Ga", "Ga", "Ga", "As", "As", "As", "As", "As", "As", "Ga", "Ga", "Ga", "Ga", "Ga", "Ga", "As", "As", "As", "As", "As", "As", "Ga", "Ga", "Ga", "Ga", "Ga", "Ga", "As", "As", "As", "As", "As", "As", "Ga", "Ga", "Ga", "Ga", "Ga", "Ga", "As", "As", "As", "As", "As", "As", "Lu", "Ga", "Ga", "Lu", "Ga", "Ga", "Lu", "Ga", "Lu", "Lu", "Lu", "As", "As", "Ga", "As", "As", "Lu", "Lu", "Lu", "Lu", "As", "Lu", "As", "Lu", "As", "Lu", "Lu", "Lu", "Lu", "Lu", "Lu", "Lu", "Lu", "Lu", "Lu", "Lu", "Lu", "Lu", "Lu", "Lu", "Lu", "Lu", "Lu", "Lu", "Lu", "Lu", "Lu"], "cartesian_positions_angstrom": [[1.146, 7.5, -15.098], [-2.226, 9.943, -14.684], [-3.78, 12.934, -14.585], [-5.614, 7.759, -14.535], [-1.156, 6.032, -14.646], [-0.747, 12.775, -14.546], [-4.964, 10.425, -14.27], [0.284, 3.402, -14.401], [-0.328, 0.297, -14.104], [-0.112, 9.233, -13.096], [1.744, 5.301, -12.694], [-3.167, 6.493, -12.632], [0.645, 2.3, -12.126], [-0.181, 11.816, -11.848], [-2.84, 12.139, -11.854], [-4.109, 14.742, -11.716], [-1.554, 3.886, -11.979], [-5.641, 8.009, -11.705], [-0.692, 6.674, -11.732], [-5.05, 10.747, -11.581], [1.688, 8.106, -11.246], [-2.413, 8.621, -11.257], [-0.171, 10.027, -9.668], [-3.695, 5.952, -9.819], [0.106, 1.93, -9.336], [-3.971, 10.019, -9.19], [-4.089, 14.206, -9.058], [-2.108, 12.108, -8.819], [-1.938, 3.965, -8.828], [-5.73, 7.882, -8.923], [1.89, 8.109, -8.666], [2.036, 4.048, -8.574], [-2.019, 7.941, -8.573], [0.011, 4.142, -7.17], [-3.975, 3.926, -7.24], [-0.042, 7.977, -7.115], [-3.983, 7.924, -7.058], [-4.08, 12.01, -6.972], [0.068, 0.121, -7.038], [-0.01, 2.126, -5.66], [-0.009, 6.034, -5.661], [-0.006, 10.005, -5.699], [-4.011, 5.918, -5.706], [-4.01, 9.965, -5.653], [-4.012, 14.067, -5.648], [-6.015, 6.015, -4.253], [-6.015, 10.024, -4.253], [2.005, 6.015, -4.253], [-2.005, 2.005, -4.253], [-2.005, 6.015, -4.253], [-2.005, 10.024, -4.253], [-6.015, 8.019, -2.835], [2.005, 4.01, -2.835], [2.005, 8.019, -2.835], [-2.005, 4.01, -2.835], [-2.005, 8.019, -2.835], [-2.005, 12.029, -2.835], [-4.01, 4.01, -1.418], [-4.01, 8.019, -1.418], [-4.01, 12.029, -1.418], [0.0, 0.0, -1.418], [0.0, 4.01, -1.418], [0.0, 8.019, -1.418], [-4.01, 6.015, 0.0], [-4.01, 10.024, 0.0], [-4.01, 14.034, 0.0], [0.0, 2.005, 0.0], [0.0, 6.015, 0.0], [0.0, 10.024, 0.0], [-2.005, 2.005, 1.418], [-2.005, 6.015, 1.418], [-2.005, 10.024, 1.418], [-6.015, 6.015, 1.418], [-6.015, 10.024, 1.418], [2.005, 6.015, 1.418], [-2.005, 4.01, 2.835], [-2.005, 8.019, 2.835], [-2.005, 12.029, 2.835], [-6.015, 8.019, 2.835], [2.005, 4.01, 2.835], [2.005, 8.019, 2.835], [0.0, 0.0, 4.253], [0.0, 4.01, 4.253], [0.0, 8.019, 4.253], [-4.01, 4.01, 4.253], [-4.01, 8.019, 4.253], [-4.01, 12.029, 4.253], [-0.014, 2.001, 5.698], [0.044, 6.012, 5.674], [0.02, 10.012, 5.633], [-4.027, 6.031, 5.641], [-4.093, 10.021, 5.652], [-4.021, 14.05, 5.706], [-2.009, 10.062, 6.916], [-2.005, 6.102, 6.985], [-5.99, 6.062, 7.091], [1.974, 9.902, 7.106], [1.999, 5.967, 7.195], [-6.104, 10.056, 7.204], [-2.075, 4.032, 8.313], [-2.096, 12.036, 8.468], [-2.104, 8.069, 8.503], [1.883, 7.938, 8.701], [-5.87, 7.945, 8.789], [-5.917, 12.117, 8.883], [-3.956, 10.077, 9.226], [-0.008, 1.091, 9.391], [-0.048, 11.384, 9.76], [-3.708, 13.943, 10.038], [-0.277, 8.895, 9.995], [-0.246, 3.51, 9.903], [-2.231, 5.868, 10.436], [-4.92, 5.365, 11.098], [1.692, 7.758, 11.668], [-5.149, 7.92, 11.807], [-6.082, 11.468, 11.816], [0.312, 0.894, 11.831], [-3.596, 10.179, 11.967], [0.187, 11.524, 12.381], [-0.529, 5.991, 12.547], [-4.811, 13.757, 12.622], [-1.251, 8.79, 12.874], [-1.098, 3.087, 12.963], [-2.502, 12.514, 13.296], [-2.854, 5.823, 14.088], [1.42, 8.789, 14.411], [-7.897, 7.871, 14.381], [-5.312, 7.036, 14.616], [1.187, 5.751, 14.574], [1.182, 2.799, 14.589], [-4.122, 9.637, 14.728], [-0.283, 11.033, 15.125], [-1.059, 2.336, 16.465], [-3.46, 7.212, 17.097], [-5.633, 11.87, 16.96], [-0.32, 8.396, 16.748], [-2.492, 13.46, 16.72], [-6.244, 8.694, 17.646], [-0.613, 5.429, 17.73], [-2.881, 10.318, 17.768], [2.65, 7.045, 17.609], [-3.696, 4.086, 17.947], [0.53, 3.034, 19.428], [-1.741, 7.916, 20.024], [-4.04, 12.781, 19.643], [1.396, 9.502, 19.382], [-5.158, 6.405, 20.01], [-4.624, 9.674, 20.916], [1.068, 6.154, 20.614], [-1.318, 11.16, 20.576], [-8.079, 7.983, 20.706], [-2.101, 4.576, 20.876]]}}, {"contact_face": "(0001)", "contact_strains_percent": [-3.3, -6.9], "area_angstrom2": 48.2, "formula": "As26Ga23Lu26", "electron_barrier_eV": 0.12, "hole_barrier_eV": 1.11, "interface_energy_J_per_m2": -2.99, "rough_electron_barriers_at_the_semiconductors_upper_and_lower_faces_from_the_field_in_its_middle_eV": [0.04, 0.2], "depth_of_the_deepest_atom_whose_bonding_differs_from_the_bulks_angstrom": 4.3, "k_mesh": [6, 4, 1], "largest_force_eV_per_angstrom": 0.074, "relaxation_settled": true, "thickest_mixed_layer_angstrom": 4.6, "contact_atoms": 26, "contact_atoms_over_3.6_angstrom_from_the_semiconductors": 5, "structure_from_the_learned_potential": {"lattice_angstrom": [[4.01, 4.01, 0.0], [-8.019, 4.01, 0.0], [-0.386, -2.143, 36.29]], "species": ["Lu", "Lu", "Lu", "Lu", "Lu", "Ga", "As", "As", "Ga", "Lu", "Lu", "As", "Lu", "Lu", "Lu", "As", "As", "Ga", "Ga", "Ga", "As", "As", "As", "Ga", "Ga", "Ga", "As", "As", "As", "Ga", "Ga", "Ga", "As", "As", "As", "Ga", "Ga", "Ga", "As", "As", "As", "Ga", "Ga", "Ga", "As", "As", "As", "Ga", "Ga", "Ga", "As", "As", "As", "Lu", "Lu", "Lu", "Ga", "Ga", "Ga", "Lu", "Lu", "Lu", "As", "As", "As", "Lu", "Lu", "Lu", "Lu", "Lu", "Lu", "Lu", "Lu", "Lu", "Lu"], "cartesian_positions_angstrom": [[0.29, 4.315, -14.524], [-3.098, 3.624, -14.541], [-0.755, 1.324, -14.458], [-2.162, 6.749, -14.344], [-5.45, 5.933, -14.224], [-3.154, 1.898, -12.205], [0.603, 2.063, -12.073], [-3.394, 5.998, -11.982], [-4.703, 3.831, -12.004], [-1.331, 4.078, -11.65], [2.65, 3.947, -11.51], [-5.525, 3.991, -9.619], [-3.484, 2.084, -9.295], [0.523, 1.957, -9.216], [-3.496, 5.978, -9.107], [-1.507, 4.036, -8.863], [2.479, 3.989, -8.692], [0.154, 4.035, -7.001], [-7.614, 3.976, -6.814], [-5.084, 3.98, -7.099], [-4.031, 5.881, -5.725], [0.004, 2.028, -5.64], [-3.988, 2.092, -5.769], [-2.005, 2.005, -4.253], [-2.005, 6.015, -4.253], [-6.015, 6.015, -4.253], [-2.005, 4.01, -2.835], [-6.015, 4.01, -2.835], [2.005, 4.01, -2.835], [0.0, 0.0, -1.418], [0.0, 4.01, -1.418], [-4.01, 4.01, -1.418], [0.0, 2.005, 0.0], [0.0, 6.015, 0.0], [-4.01, 6.015, 0.0], [-2.005, 6.015, 1.418], [2.005, 2.005, 1.418], [-2.005, 2.005, 1.418], [-6.015, 4.01, 2.835], [2.005, 4.01, 2.835], [-2.005, 4.01, 2.835], [0.0, 4.01, 4.253], [-4.01, 4.01, 4.253], [0.0, 0.0, 4.253], [-0.0, 6.014, 5.682], [-4.014, 6.016, 5.692], [0.009, 2.002, 5.693], [-2.006, 6.037, 7.074], [-2.0, 1.992, 7.07], [2.009, 1.996, 7.105], [-2.003, 4.016, 8.68], [2.006, 4.015, 8.745], [-6.013, 3.993, 8.754], [-3.996, 1.998, 9.578], [-4.021, 6.002, 9.638], [0.02, 1.994, 9.616], [-1.973, 5.472, 11.604], [-2.012, 2.72, 11.55], [2.013, 2.132, 11.693], [-7.998, 4.069, 13.026], [-4.109, 4.033, 13.118], [0.122, 4.05, 13.11], [-1.952, 2.064, 14.052], [-2.003, 6.081, 14.092], [-6.096, 5.963, 14.159], [-0.159, 2.216, 16.226], [-5.841, 3.914, 16.26], [-2.577, 4.509, 16.318], [0.442, 5.516, 16.259], [-4.946, 7.075, 16.389], [-1.288, 6.062, 19.062], [-2.009, 2.801, 19.061], [-7.6, 4.44, 19.095], [-4.444, 5.213, 19.156], [1.151, 3.673, 18.975]]}, "structure_relaxed_in_r2scan": {"lattice_angstrom": [[4.01, 4.01, 0.0], [-8.019, 4.01, 0.0], [-0.448, -2.138, 36.348]], "species": ["Lu", "Lu", "Lu", "Lu", "Lu", "Ga", "As", "As", "Ga", "Lu", "Lu", "As", "Lu", "Lu", "Lu", "As", "As", "Ga", "Ga", "Ga", "As", "As", "As", "Ga", "Ga", "Ga", "As", "As", "As", "Ga", "Ga", "Ga", "As", "As", "As", "Ga", "Ga", "Ga", "As", "As", "As", "Ga", "Ga", "Ga", "As", "As", "As", "Ga", "Ga", "Ga", "As", "As", "As", "Lu", "Lu", "Lu", "Ga", "Ga", "Ga", "Lu", "Lu", "Lu", "As", "As", "As", "Lu", "Lu", "Lu", "Lu", "Lu", "Lu", "Lu", "Lu", "Lu", "Lu"], "cartesian_positions_angstrom": [[0.376, 4.291, -14.507], [-3.063, 3.612, -14.528], [-0.696, 1.343, -14.517], [-2.078, 6.734, -14.358], [-5.369, 5.942, -14.217], [-3.154, 1.904, -12.226], [0.684, 2.125, -12.151], [-3.303, 6.031, -12.013], [-4.642, 3.877, -12.002], [-1.301, 4.048, -11.645], [2.74, 4.009, -11.58], [-5.429, 3.997, -9.591], [-3.39, 2.013, -9.276], [0.627, 2.024, -9.254], [-3.413, 6.0, -9.188], [-1.462, 4.016, -8.876], [2.668, 4.011, -8.87], [0.262, 4.019, -7.013], [-7.611, 3.983, -6.839], [-5.066, 3.978, -7.053], [-4.035, 5.898, -5.704], [-0.008, 2.027, -5.623], [-4.015, 2.064, -5.736], [-2.005, 2.005, -4.253], [-2.005, 6.015, -4.253], [-6.015, 6.015, -4.253], [-2.005, 4.01, -2.835], [-6.015, 4.01, -2.835], [2.005, 4.01, -2.835], [0.0, 0.0, -1.418], [0.0, 4.01, -1.418], [-4.01, 4.01, -1.418], [0.0, 2.005, 0.0], [0.0, 6.015, 0.0], [-4.01, 6.015, 0.0], [-2.005, 6.015, 1.418], [2.005, 2.005, 1.418], [-2.005, 2.005, 1.418], [-6.015, 4.01, 2.835], [2.005, 4.01, 2.835], [-2.005, 4.01, 2.835], [0.0, 4.01, 4.253], [-4.01, 4.01, 4.253], [0.0, 0.0, 4.253], [0.003, 6.017, 5.663], [-4.023, 6.018, 5.671], [0.013, 2.004, 5.677], [-2.012, 6.042, 7.064], [-1.996, 1.987, 7.076], [2.01, 1.994, 7.116], [-1.997, 4.028, 8.638], [2.02, 4.017, 8.732], [-6.008, 3.988, 8.736], [-4.001, 1.993, 9.567], [-3.999, 5.976, 9.671], [0.026, 2.012, 9.652], [-1.946, 5.549, 11.606], [-2.021, 2.841, 11.474], [2.033, 2.176, 11.715], [-8.014, 4.064, 13.148], [-4.111, 4.034, 13.15], [0.132, 4.043, 13.131], [-1.961, 2.159, 14.029], [-1.944, 6.05, 14.107], [-6.103, 5.93, 14.209], [-0.164, 2.179, 16.214], [-5.852, 3.868, 16.258], [-2.516, 4.485, 16.313], [0.463, 5.533, 16.219], [-4.974, 7.038, 16.471], [-1.353, 5.98, 19.07], [-2.067, 2.676, 19.086], [-7.637, 4.367, 19.139], [-4.493, 5.125, 19.196], [1.051, 3.6, 19.025]]}}, {"contact_face": "(10-10)", "contact_strains_percent": [3.7, -3.3], "area_angstrom2": 96.5, "formula": "As54Ga47Lu51", "electron_barrier_eV": 0.29, "hole_barrier_eV": 0.94, "interface_energy_J_per_m2": -2.97, "rough_electron_barriers_at_the_semiconductors_upper_and_lower_faces_from_the_field_in_its_middle_eV": [0.81, -0.23], "depth_of_the_deepest_atom_whose_bonding_differs_from_the_bulks_angstrom": 4.3, "k_mesh": [6, 2, 1], "largest_force_eV_per_angstrom": 0.087, "relaxation_settled": true, "thickest_mixed_layer_angstrom": 6.9, "contact_atoms": 51, "contact_atoms_over_3.6_angstrom_from_the_semiconductors": 10, "structure_from_the_learned_potential": {"lattice_angstrom": [[4.01, 4.01, 0.0], [-12.029, 12.029, 0.0], [2.509, -5.247, 37.38]], "species": ["Lu", "Lu", "Lu", "Lu", "Lu", "As", "As", "As", "Lu", "Lu", "As", "Lu", "As", "Ga", "As", "Lu", "Lu", "Ga", "Lu", "Ga", "Ga", "Lu", "Ga", "Lu", "Lu", "Lu", "Lu", "As", "As", "As", "As", "As", "As", "Ga", "Ga", "Ga", "Ga", "Ga", "Ga", "As", "As", "As", "As", "As", "As", "Ga", "Ga", "Ga", "Ga", "Ga", "Ga", "As", "As", "As", "As", "As", "As", "Ga", "Ga", "Ga", "Ga", "Ga", "Ga", "As", "As", "As", "As", "As", "As", "Ga", "Ga", "Ga", "Ga", "Ga", "Ga", "As", "As", "As", "As", "As", "As", "Ga", "Ga", "Ga", "Ga", "Ga", "Ga", "As", "As", "As", "As", "As", "As", "Ga", "Ga", "Ga", "Ga", "Ga", "Lu", "Ga", "Ga", "As", "As", "As", "Lu", "As", "Lu", "Ga", "As", "As", "Lu", "As", "Lu", "Ga", "Lu", "Lu", "Lu", "Lu", "Lu", "Ga", "Ga", "As", "As", "As", "As", "Ga", "As", "Lu", "Lu", "Lu", "Lu", "Lu", "Lu", "Lu", "Lu", "Lu", "Lu", "Lu", "Lu", "Lu", "Lu", "Lu", "Lu", "Lu", "Lu", "Lu", "Lu", "Lu", "Lu", "Lu", "Lu", "Lu"], "cartesian_positions_angstrom": [[2.155, 4.921, -15.101], [-7.311, 14.992, -15.148], [-0.049, 7.471, -15.034], [-4.943, 12.67, -14.603], [-2.442, 9.828, -14.378], [-4.525, 7.853, -14.078], [-7.071, 10.758, -13.846], [0.392, 2.002, -13.901], [-2.599, 6.191, -13.143], [-9.121, 12.856, -13.234], [0.102, 5.222, -13.108], [-1.748, 3.143, -12.412], [-0.503, 8.428, -12.229], [-7.153, 14.755, -12.179], [-3.807, 10.667, -12.023], [2.049, 3.727, -11.738], [-5.991, 8.705, -11.938], [-8.547, 10.481, -11.709], [-6.11, 12.084, -11.458], [-2.866, 8.243, -11.215], [0.936, 1.073, -10.983], [-0.449, 6.108, -10.411], [-1.437, 1.913, -9.962], [-3.982, 5.924, -9.873], [-8.182, 13.889, -9.558], [-3.885, 10.212, -9.247], [-7.996, 9.943, -9.039], [-5.697, 8.045, -9.044], [-1.924, 4.097, -8.808], [2.021, 3.894, -8.669], [-6.139, 12.028, -8.644], [-1.905, 8.018, -8.7], [-10.079, 11.935, -8.644], [0.028, 4.002, -7.183], [0.001, 0.095, -7.142], [-3.898, 3.956, -7.142], [-3.939, 7.936, -7.157], [-8.171, 12.093, -6.976], [-3.957, 11.996, -7.041], [-8.014, 10.016, -5.66], [-8.025, 14.112, -5.672], [-4.002, 5.975, -5.726], [-4.014, 9.955, -5.704], [-0.01, 2.046, -5.703], [0.017, 5.986, -5.72], [-6.015, 6.015, -4.253], [-6.015, 10.024, -4.253], [-2.005, 2.005, -4.253], [-2.005, 6.015, -4.253], [-10.024, 10.024, -4.253], [-10.024, 14.034, -4.253], [-6.015, 8.019, -2.835], [-6.015, 12.029, -2.835], [-2.005, 4.01, -2.835], [-2.005, 8.019, -2.835], [-10.024, 12.029, -2.835], [2.005, 4.01, -2.835], [-4.01, 4.01, -1.418], [-4.01, 8.019, -1.418], [0.0, 0.0, -1.418], [0.0, 4.01, -1.418], [-8.019, 8.019, -1.418], [-8.019, 12.029, -1.418], [-4.01, 6.015, 0.0], [-4.01, 10.024, 0.0], [0.0, 2.005, 0.0], [0.0, 6.015, 0.0], [-8.019, 10.024, 0.0], [-8.019, 14.034, 0.0], [-2.005, 2.005, 1.418], [-2.005, 6.015, 1.418], [-10.024, 10.024, 1.418], [2.005, 2.005, 1.418], [-6.015, 6.015, 1.418], [-6.015, 10.024, 1.418], [-2.005, 4.01, 2.835], [-2.005, 8.019, 2.835], [-10.024, 12.029, 2.835], [2.005, 4.01, 2.835], [-6.015, 8.019, 2.835], [-6.015, 12.029, 2.835], [0.0, 0.0, 4.253], [0.0, 4.01, 4.253], [-8.019, 8.019, 4.253], [-8.019, 12.029, 4.253], [-4.01, 4.01, 4.253], [-4.01, 8.019, 4.253], [0.251, 1.994, 5.538], [-0.042, 5.92, 5.786], [-8.086, 10.05, 5.697], [-8.063, 14.069, 5.739], [-3.998, 5.987, 5.828], [-4.113, 10.082, 5.622], [2.27, 5.475, 6.666], [-6.169, 6.285, 7.049], [2.006, 2.472, 7.253], [-10.083, 10.138, 7.156], [-6.102, 10.238, 7.084], [-0.515, 7.813, 7.728], [-3.279, 6.278, 8.401], [-3.213, 8.709, 8.682], [-1.593, 3.184, 8.492], [-10.111, 12.128, 8.646], [-5.736, 8.236, 8.425], [0.737, 4.8, 8.843], [-5.928, 12.165, 8.61], [0.165, 1.73, 10.117], [-8.055, 12.051, 10.01], [-0.69, 6.616, 10.403], [2.436, 3.506, 10.713], [-6.572, 14.756, 11.214], [-3.484, 9.603, 10.953], [-2.598, 4.48, 10.684], [-7.814, 9.73, 11.487], [-5.654, 7.741, 11.14], [-5.512, 11.458, 11.267], [0.73, 5.174, 12.375], [-1.957, 7.966, 12.578], [-9.595, 13.881, 13.088], [-1.055, 2.935, 12.585], [-0.199, 0.577, 12.848], [-3.988, 6.005, 12.562], [-6.787, 12.953, 13.465], [-8.637, 11.138, 13.462], [-3.539, 9.611, 14.477], [0.364, 3.291, 14.611], [-0.466, 6.5, 14.581], [-2.6, 4.54, 14.496], [-8.273, 8.63, 14.779], [-10.93, 11.227, 15.195], [-5.15, 6.952, 14.906], [-1.498, 1.315, 15.349], [-5.314, 9.791, 16.489], [-7.691, 12.052, 16.08], [1.939, 2.298, 16.679], [-0.4, 4.919, 16.914], [-2.242, 7.815, 16.365], [-6.778, 7.352, 17.96], [-9.311, 9.751, 18.042], [0.227, 0.101, 18.385], [-2.043, 2.659, 18.489], [-3.963, 5.331, 18.071], [-6.108, 10.725, 19.304], [-8.587, 12.977, 19.392], [1.063, 3.572, 19.61], [-1.193, 6.15, 19.787], [-3.567, 8.454, 19.382], [-7.96, 8.635, 20.97], [-10.524, 10.932, 21.54], [-0.776, 1.437, 21.187], [-3.198, 4.105, 21.407], [-5.529, 6.454, 21.054]]}, "structure_relaxed_in_r2scan": {"lattice_angstrom": [[4.01, 4.01, 0.0], [-12.029, 12.029, 0.0], [2.54, -5.264, 37.568]], "species": ["Lu", "Lu", "Lu", "Lu", "Lu", "As", "As", "As", "Lu", "Lu", "As", "Lu", "As", "Ga", "As", "Lu", "Lu", "Ga", "Lu", "Ga", "Ga", "Lu", "Ga", "Lu", "Lu", "Lu", "Lu", "As", "As", "As", "As", "As", "As", "Ga", "Ga", "Ga", "Ga", "Ga", "Ga", "As", "As", "As", "As", "As", "As", "Ga", "Ga", "Ga", "Ga", "Ga", "Ga", "As", "As", "As", "As", "As", "As", "Ga", "Ga", "Ga", "Ga", "Ga", "Ga", "As", "As", "As", "As", "As", "As", "Ga", "Ga", "Ga", "Ga", "Ga", "Ga", "As", "As", "As", "As", "As", "As", "Ga", "Ga", "Ga", "Ga", "Ga", "Ga", "As", "As", "As", "As", "As", "As", "Ga", "Ga", "Ga", "Ga", "Ga", "Lu", "Ga", "Ga", "As", "As", "As", "Lu", "As", "Lu", "Ga", "As", "As", "Lu", "As", "Lu", "Ga", "Lu", "Lu", "Lu", "Lu", "Lu", "Ga", "Ga", "As", "As", "As", "As", "Ga", "As", "Lu", "Lu", "Lu", "Lu", "Lu", "Lu", "Lu", "Lu", "Lu", "Lu", "Lu", "Lu", "Lu", "Lu", "Lu", "Lu", "Lu", "Lu", "Lu", "Lu", "Lu", "Lu", "Lu", "Lu", "Lu"], "cartesian_positions_angstrom": [[2.171, 4.893, -15.092], [-7.279, 14.984, -15.214], [-0.07, 7.42, -14.988], [-4.891, 12.542, -14.54], [-2.448, 9.859, -14.382], [-4.487, 7.863, -14.086], [-7.138, 10.749, -13.81], [0.458, 2.112, -14.025], [-2.598, 6.187, -13.127], [-9.151, 12.907, -13.258], [0.12, 5.193, -13.114], [-1.734, 3.127, -12.474], [-0.486, 8.428, -12.227], [-7.181, 14.806, -12.232], [-3.848, 10.971, -12.132], [2.058, 3.696, -11.718], [-5.849, 8.86, -12.006], [-8.665, 10.688, -11.49], [-6.191, 12.16, -11.426], [-2.784, 8.211, -11.164], [0.971, 1.027, -10.863], [-0.472, 6.084, -10.423], [-1.435, 1.922, -9.972], [-3.941, 5.833, -9.919], [-8.24, 13.849, -9.597], [-3.707, 10.329, -9.363], [-7.937, 9.868, -8.939], [-5.543, 8.11, -9.192], [-1.902, 4.059, -8.752], [2.071, 3.906, -8.643], [-6.143, 12.025, -8.655], [-1.881, 8.019, -8.645], [-10.089, 11.864, -8.647], [0.06, 4.008, -7.182], [0.027, 0.084, -7.119], [-3.88, 3.97, -7.116], [-3.95, 7.96, -7.206], [-8.129, 12.098, -6.98], [-4.003, 11.915, -6.996], [-8.026, 10.008, -5.667], [-8.022, 14.111, -5.658], [-4.004, 6.0, -5.73], [-4.028, 9.909, -5.655], [0.001, 2.05, -5.684], [0.022, 5.988, -5.702], [-6.015, 6.015, -4.253], [-6.015, 10.024, -4.253], [-2.005, 2.005, -4.253], [-2.005, 6.015, -4.253], [-10.024, 10.024, -4.253], [-10.024, 14.034, -4.253], [-6.015, 8.019, -2.835], [-6.015, 12.029, -2.835], [-2.005, 4.01, -2.835], [-2.005, 8.019, -2.835], [-10.024, 12.029, -2.835], [2.005, 4.01, -2.835], [-4.01, 4.01, -1.418], [-4.01, 8.019, -1.418], [0.0, 0.0, -1.418], [0.0, 4.01, -1.418], [-8.019, 8.019, -1.418], [-8.019, 12.029, -1.418], [-4.01, 6.015, 0.0], [-4.01, 10.024, 0.0], [0.0, 2.005, 0.0], [0.0, 6.015, 0.0], [-8.019, 10.024, 0.0], [-8.019, 14.034, 0.0], [-2.005, 2.005, 1.418], [-2.005, 6.015, 1.418], [-10.024, 10.024, 1.418], [2.005, 2.005, 1.418], [-6.015, 6.015, 1.418], [-6.015, 10.024, 1.418], [-2.005, 4.01, 2.835], [-2.005, 8.019, 2.835], [-10.024, 12.029, 2.835], [2.005, 4.01, 2.835], [-6.015, 8.019, 2.835], [-6.015, 12.029, 2.835], [0.0, 0.0, 4.253], [0.0, 4.01, 4.253], [-8.019, 8.019, 4.253], [-8.019, 12.029, 4.253], [-4.01, 4.01, 4.253], [-4.01, 8.019, 4.253], [0.31, 2.001, 5.514], [-0.023, 5.937, 5.776], [-8.088, 10.04, 5.67], [-8.08, 14.068, 5.756], [-3.98, 5.991, 5.78], [-4.121, 10.071, 5.558], [2.328, 5.464, 6.626], [-6.16, 6.251, 6.954], [1.994, 2.461, 7.35], [-10.077, 10.08, 7.16], [-6.082, 10.226, 7.039], [-0.538, 7.841, 7.73], [-3.252, 6.296, 8.383], [-3.249, 8.736, 8.57], [-1.64, 3.231, 8.428], [-10.05, 12.069, 8.64], [-5.721, 8.19, 8.314], [0.702, 4.812, 8.712], [-5.874, 12.092, 8.564], [0.17, 1.733, 10.021], [-8.002, 12.088, 9.99], [-0.692, 6.584, 10.393], [2.428, 3.519, 10.631], [-6.595, 14.724, 11.132], [-3.531, 9.578, 10.85], [-2.621, 4.484, 10.645], [-7.838, 9.716, 11.424], [-5.678, 7.701, 11.013], [-5.538, 11.454, 11.258], [0.757, 5.179, 12.306], [-2.045, 7.947, 12.527], [-9.6, 13.884, 13.055], [-1.018, 2.928, 12.589], [-0.227, 0.562, 12.747], [-4.068, 5.972, 12.536], [-6.816, 12.922, 13.506], [-8.646, 11.159, 13.48], [-3.587, 9.506, 14.47], [0.361, 3.356, 14.606], [-0.577, 6.419, 14.48], [-2.688, 4.471, 14.475], [-8.24, 8.632, 14.744], [-10.976, 11.277, 15.197], [-5.206, 6.885, 14.907], [-1.505, 1.359, 15.382], [-5.319, 9.751, 16.526], [-7.7, 12.123, 16.167], [1.86, 2.314, 16.713], [-0.431, 4.949, 16.964], [-2.243, 7.754, 16.372], [-6.772, 7.343, 17.987], [-9.271, 9.76, 18.07], [0.171, 0.055, 18.45], [-2.03, 2.612, 18.596], [-3.956, 5.298, 18.149], [-6.08, 10.747, 19.37], [-8.594, 12.927, 19.547], [1.014, 3.547, 19.752], [-1.208, 6.207, 19.926], [-3.595, 8.441, 19.379], [-7.867, 8.614, 21.049], [-10.496, 10.889, 21.718], [-0.77, 1.336, 21.338], [-3.128, 4.081, 21.583], [-5.462, 6.351, 21.147]]}}], "notes_on_the_results": {"notes": ["in cells 1, 2 and 3 the two interfaces together are rich in the semiconductor's anions, as the search could choose among a face's endings and add atoms; a real contact with fewer to draw on could have another barrier", "the relaxation of cell 1 stopped before it had settled, so those values aren't a fully relaxed interface's", "the chemical potentials given are in the middle of the range that the two crystals allow; the search could add or remove atoms at those, as if from a reservoir, and the interface energy includes what that gained; had the two crystals been their only source, with pure elements left over, the same cells would give about −2.7 J/m², or less if those elements reacted in turn", "at electron barriers under 0.23 eV the Fermi level is inside r²SCAN's own conduction band, whose electrons may hold the barrier up", "in all of its cells the two crystals have mixed, so the interface isn't abrupt: the barrier there is that of the mixed layer found, and not of the contact's own crystal and face, and the interface energy includes the heat of that reaction, as far as this thin cell and short search let it go", "the calculated gap is 0.2 to 0.4 eV narrower than the measured one"]}, "run_times": ["structure search with the learned potential PET-MAD, 3 runs (75 to 152 atoms): 418 to 686 s each on 16 vCPUs (AMD EPYC, Intel Xeon).", "r²SCAN relaxation in our DFT code, 3 runs (75 to 152 atoms): 441 to 4,375 s each on 16 vCPUs (AMD EPYC, Intel Xeon).", "r²SCAN single point in our DFT code, 2 runs (152 atoms): 776 to 790 s each on 60 vCPUs (AMD EPYC).", "r²SCAN single point in our DFT code (75 atoms): 449 s on 16 vCPUs (Intel Xeon)."]}